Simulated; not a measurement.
{"formula": "Sr2Ag4SnBi3", "space_group": "P-4m2", "property": "electric field gradients and quadrupole couplings", "method": {"name": "r²SCAN+rVV10", "program": "dft", "known_error": "In our tests on 74 crystals, 83 quadrupole couplings of various elements lay typically 10% from the measured ones, and within 25% four times in five, though small ones can be far off."}, "notes": ["The gradients are for atoms at rest. Vzz is the tensor's principal value of largest size. A coupling is the size of eQVzz/h, for the isotope's tabulated quadrupole moment Q (Stone, IAEA, INDC(NDS)-0833, 2021, and for Bi arXiv:2503.19488). A site's number counts its element's sites in the structure's order. The gradients are calculated with harder PAW data than usual, which can change the gradients at elements other than Bi by about a tenth.", "Spin–orbit coupling is left out, which can move the gradients at and beside Sn and Bi. In our tests it moved some heavy elements' by next to nothing, and Bi's in Bi₂Se₃ by over half."], "caution": "Some of these results are doubtful; see the notes after them.", "structure": {"cell": {"a": 4.687, "c": 12.326}, "sites": [["Sr", "2g", 0, 0.5, 0.2423], ["Ag", "1a", 0, 0, 0], ["Ag", "1b", 0.5, 0.5, 0], ["Ag", "2g", 0, 0.5, 0.6382], ["Sn", "1c", 0.5, 0.5, 0.5], ["Bi", "1d", 0, 0, 0.5], ["Bi", "2g", 0, 0.5, 0.8622]], "relaxed_in": "r²SCAN+rVV10", "starting_structure": "a calculated one from the Alexandria database"}, "values": {"sites": {"Sr": {"Vzz_1e21_V_per_m2": 1.86, "asymmetry": 0.36, "isotope": "87Sr", "quadrupole_coupling_size_MHz": 13.7, "highest_NQR_line_MHz": 2.26}, "Ag1": {"Vzz_1e21_V_per_m2": -1.7, "asymmetry": 0.0}, "Ag2": {"Vzz_1e21_V_per_m2": -1.93, "asymmetry": 0.0}, "Ag3": {"Vzz_1e21_V_per_m2": -5.31, "asymmetry": 0.35}, "Sn": {"Vzz_1e21_V_per_m2": -19.3, "asymmetry": 0.0}, "Bi1": {"Vzz_1e21_V_per_m2": -46.4, "asymmetry": 0.0, "Vzz_axis": "along c", "isotope": "209Bi", "quadrupole_coupling_size_MHz": 473, "highest_NQR_line_MHz": 78.8}, "Bi2": {"Vzz_1e21_V_per_m2": 5.26, "asymmetry": 0.39, "Vzz_axis": "along c (towards a neighbouring Ag)", "isotope": "209Bi", "quadrupole_coupling_size_MHz": 53.6, "highest_NQR_line_MHz": 8.83}}}, "ground_state": {"method": "r²SCAN+rVV10", "program": "dft", "energy_above_hull_meV_per_atom": 58, "magnetic_order": "none"}, "notes_on_the_results": {"notes": ["By Löwdin's projections, Bi1's p orbital along the axis of Vzz holds 1.36 electrons, and the two across it 1.06 each on average; Bi2's p orbital along the axis of Vzz holds 1.32 electrons, and the two across it 1.34 each on average. These counts move charge from anions to cations, so they compare only between sites with like neighbours, and to about 0.03 electron. In our tests such counts followed large changes of a gradient, but not always those of about 10%.", "At Sr, Ag1, Ag2, Ag3 and Sn, a coarser mesh of k-points may change the gradient by up to a quarter, or by 0.04 × 10²¹ V/m² where it is small.", "The remaining notes are on the crystal's structure and ground state.", "Spin–orbit coupling takes the ground state's density of states at the Fermi level from 0.28 to 0.22 per eV per atom."]}, "run_times": {"this_property": ["r²SCAN+rVV10 single point with electric field gradients, 2 runs (10 atoms, 800 eV cutoff): 60 s (726 k-points) and 96 s (1,568 k-points) on 16 vCPUs (AMD EPYC).", "r²SCAN+rVV10 single point (10 atoms, 324 k-points): 59 s on 4 vCPUs (AMD EPYC).", "Together these used 46 vCPU-minutes."]}}